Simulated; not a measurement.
{"material": "amorphous Ca₀.₈Sc₀.₂O₁.₁ on GaN", "family": "amorphous insulators on GaN and silicon carbide", "design": {"channel": "GaN", "host": "Ca", "guest": "Sc", "share": 0.2, "nitrogen": 0}, "what": "one periodic stack of amorphous Ca₀.₈Sc₀.₂O₁.₁ and GaN(0001), with two interfaces", "formula": "Ca48Ga120Sc12H18N120O75", "method": "Quenched from the melt with the learned potential PET-MAD, and partly relaxed in r²SCAN with the channel's inner planes held. The barriers use this stack's line-up, HSE06 edges for the channel, and dielectric-dependent PBE0 edges for the vibrating glass. The channel is two mirrored halves, whose backs are capped with hydrogen and face each other across a gap.", "check_against_measurements": {"summary": "Barriers for holes were compared with 18 photoemission values from three groups, mostly of simple oxides on GaN. A change of insulator within one group's values was 0.63 eV off, against 1.03 eV for predicting no change, but among the metal oxides alone it was hardly better than predicting no change. Barriers for electrons failed the same check (1.6 eV off, no better than no change), and oxynitrides, the interface's own dipole and the other properties are unchecked.", "properties": {"barrier for holes": {"bar": "missed, with an error in a change of 0.63 eV, where 0.5 was allowed and predicting no change gives 1.03", "least_change_taken_as_resolved": "0.65 eV"}}, "failed": {"barrier for electrons": "an error in a change of 1.63 eV, against a bar of 0.50 and 1.60 for predicting no change"}}, "known_limit": "Against 12 measured cases on GaN and SiC, ten of this method's conduction edges were within about 0.8 eV, as often high as low. MgO's was about 3 eV too low, and that of an oxide of Al and Ti 1.5 eV too high. So a change in the barrier for electrons between insulators was no better than predicting none.", "caveats": ["By our own rule, a cell is partly crystallised if its cations' strongest Bragg peak is over half a perfect crystal's. Glassy ones have 0.15 to 0.4 of it, and some lie between.", "The hybrid's gaps of these glasses can miss those of real films by about 2 eV either way. Silica's is 9.9 eV against a measured 8.9 (Afanas'ev and Stesmans, 2000), and MgO's barriers on GaN are 2.3 eV for holes and 0.1 for electrons, against a measured 1.2 and 2.8 (Supardan and colleagues, 2019)."], "quench_ps": 13.8, "partly_crystallised": false, "strongest_bragg_peak_of_the_cations": 0.352, "barriers_ev": {"electrons": 0.972, "holes": 0.973}, "r2scan_gap_at_one_k_point_ev": 2.072, "largest_force_left_ev_angstrom": 0.094, "structure_from_learned_potential": {"lattice_angstrom": [[9.567, 5.524, 0.0], [-9.567, 5.524, 0.0], [0.0, 0.0, 54.04]], "sites_fractional": [["Ga", 0.9946, 0.4991, 0.5193], ["Ga", 0.1738, 0.8392, 0.5112], ["Ga", 0.999, 0.0032, 0.5122], ["Ga", 0.1747, 0.3398, 0.5215], ["Ga", 0.33, 0.6687, 0.5209], ["Ga", 0.3251, 0.1606, 0.5218], ["Ga", 0.5066, 0.5056, 0.5211], ["Ga", 0.6611, 0.8341, 0.5207], ["Ga", 0.507, 0.0009, 0.5207], ["Ga", 0.6625, 0.3274, 0.5201], ["Ga", 0.8362, 0.6681, 0.5208], ["Ga", 0.8501, 0.1701, 0.5201], ["N", 0.1634, 0.6665, 0.5068], ["N", 0.342, 0.0054, 0.5069], ["N", 0.1665, 0.1709, 0.5072], ["N", 0.3384, 0.506, 0.5085], ["N", 0.496, 0.832, 0.5074], ["N", 0.4932, 0.3298, 0.5089], ["N", 0.6723, 0.6722, 0.5082], ["N", 0.8293, 0.9955, 0.5063], ["N", 0.6757, 0.1653, 0.5083], ["N", 0.8279, 0.4992, 0.5075], ["N", 0.0029, 0.8361, 0.5069], ["N", 0.0098, 0.3407, 0.5075], ["Ga", 0.1666, 0.6637, 0.4704], ["Ga", 0.3379, 0.0039, 0.4705], ["Ga", 0.1694, 0.1702, 0.4707], ["Ga", 0.3346, 0.5011, 0.4721], ["Ga", 0.4992, 0.833, 0.4716], ["Ga", 0.4996, 0.3337, 0.4723], ["Ga", 0.6669, 0.6673, 0.472], ["Ga", 0.8299, 0.9992, 0.4703], ["Ga", 0.6682, 0.1667, 0.4719], ["Ga", 0.8321, 0.4994, 0.4716], ["Ga", 0.9979, 0.8315, 0.4696], ["Ga", 0.0016, 0.334, 0.4716], ["N", 0.0, 0.5, 0.4593], ["N", 0.1667, 0.8333, 0.4593], ["N", 0.0, 0.0, 0.4593], ["N", 0.1667, 0.3333, 0.4593], ["N", 0.3333, 0.6667, 0.4593], ["N", 0.3333, 0.1667, 0.4593], ["N", 0.5, 0.5, 0.4593], ["N", 0.6667, 0.8333, 0.4593], ["N", 0.5, 0.0, 0.4593], ["N", 0.6667, 0.3333, 0.4593], ["N", 0.8333, 0.6667, 0.4593], ["N", 0.8333, 0.1667, 0.4593], ["Ga", 0.0, 0.5, 0.4231], ["Ga", 0.1667, 0.8333, 0.4231], ["Ga", 0.0, 0.0, 0.4231], ["Ga", 0.1667, 0.3333, 0.4231], ["Ga", 0.3333, 0.6667, 0.4231], ["Ga", 0.3333, 0.1667, 0.4231], ["Ga", 0.5, 0.5, 0.4231], ["Ga", 0.6667, 0.8333, 0.4231], ["Ga", 0.5, 0.0, 0.4231], ["Ga", 0.6667, 0.3333, 0.4231], ["Ga", 0.8333, 0.6667, 0.4231], ["Ga", 0.8333, 0.1667, 0.4231], ["N", 0.1667, 0.6667, 0.4112], ["N", 0.3333, 1.0, 0.4112], ["N", 0.1667, 0.1667, 0.4112], ["N", 0.3333, 0.5, 0.4112], ["N", 0.5, 0.8333, 0.4112], ["N", 0.5, 0.3333, 0.4112], ["N", 0.6667, 0.6667, 0.4112], ["N", 0.8333, 1.0, 0.4112], ["N", 0.6667, 0.1667, 0.4112], ["N", 0.8333, 0.5, 0.4112], ["N", 0.0, 0.8333, 0.4112], ["N", 1.0, 0.3333, 0.4112], ["Ga", 0.1667, 0.6667, 0.375], ["Ga", 0.3333, 1.0, 0.375], ["Ga", 0.1667, 0.1667, 0.375], ["Ga", 0.3333, 0.5, 0.375], ["Ga", 0.5, 0.8333, 0.375], ["Ga", 0.5, 0.3333, 0.375], ["Ga", 0.6667, 0.6667, 0.375], ["Ga", 0.8333, 1.0, 0.375], ["Ga", 0.6667, 0.1667, 0.375], ["Ga", 0.8333, 0.5, 0.375], ["Ga", 0.0, 0.8333, 0.375], ["Ga", 1.0, 0.3333, 0.375], ["N", 0.0, 0.5, 0.3632], ["N", 0.1667, 0.8333, 0.3632], ["N", 0.0, 0.0, 0.3632], ["N", 0.1667, 0.3333, 0.3632], ["N", 0.3333, 0.6667, 0.3632], ["N", 0.3333, 0.1667, 0.3632], ["N", 0.5, 0.5, 0.3632], ["N", 0.6667, 0.8333, 0.3632], ["N", 0.5, 0.0, 0.3632], ["N", 0.6667, 0.3333, 0.3632], ["N", 0.8333, 0.6667, 0.3632], ["N", 0.8333, 0.1667, 0.3632], ["Ga", 0.0, 0.5, 0.327], ["Ga", 0.1667, 0.8333, 0.327], ["Ga", 0.0, 0.0, 0.327], ["Ga", 0.1667, 0.3333, 0.327], ["Ga", 0.3333, 0.6667, 0.327], ["Ga", 0.3333, 0.1667, 0.327], ["Ga", 0.5, 0.5, 0.327], ["Ga", 0.6667, 0.8333, 0.327], ["Ga", 0.5, 0.0, 0.327], ["Ga", 0.6667, 0.3333, 0.327], ["Ga", 0.8333, 0.6667, 0.327], ["Ga", 0.8333, 0.1667, 0.327], ["N", 0.1667, 0.6667, 0.3151], ["N", 0.3333, 1.0, 0.3151], ["N", 0.1667, 0.1667, 0.3151], ["N", 0.3333, 0.5, 0.3151], ["N", 0.5, 0.8333, 0.3151], ["N", 0.5, 0.3333, 0.3151], ["N", 0.6667, 0.6667, 0.3151], ["N", 0.8333, 1.0, 0.3151], ["N", 0.6667, 0.1667, 0.3151], ["N", 0.8333, 0.5, 0.3151], ["N", 0.0, 0.8333, 0.3151], ["N", 1.0, 0.3333, 0.3151], ["H", 0.3333, 1.0, 0.2962], ["H", 0.1667, 0.1667, 0.2962], ["H", 0.3333, 0.5, 0.2962], ["H", 0.5, 0.8333, 0.2962], ["H", 0.6667, 0.6667, 0.2962], ["H", 0.6667, 0.1667, 0.2962], ["H", 0.8333, 0.5, 0.2962], ["H", 0.0, 0.8333, 0.2962], ["H", 1.0, 0.3333, 0.2962], ["Ga", 0.9889, 0.507, 0.9987], ["Ga", 0.1747, 0.8417, 0.9958], ["Ga", 0.9942, 0.9902, 0.008], ["Ga", 0.1672, 0.3364, 0.0074], ["Ga", 0.3303, 0.6575, 0.9986], ["Ga", 0.3308, 0.1726, 0.9979], ["Ga", 0.5132, 0.5006, 0.0005], ["Ga", 0.6638, 0.8313, 0.9971], ["Ga", 0.5019, 0.9951, 0.9993], ["Ga", 0.6599, 0.3196, 0.9973], ["Ga", 0.8347, 0.6713, 0.9991], ["Ga", 0.8472, 0.1703, 0.0], ["N", 0.1661, 0.669, 0.0098], ["N", 0.3371, 0.007, 0.0103], ["N", 0.1606, 0.1641, 0.0124], ["N", 0.3401, 0.4964, 0.0125], ["N", 0.4963, 0.8245, 0.0114], ["N", 0.4989, 0.3279, 0.0117], ["N", 0.6703, 0.6731, 0.0122], ["N", 0.8295, 0.9954, 0.0122], ["N", 0.6742, 0.1612, 0.0115], ["N", 0.8207, 0.4966, 0.0113], ["N", 0.0077, 0.8314, 0.0128], ["N", 0.0035, 0.3444, 0.0123], ["Ga", 0.1669, 0.6676, 0.0466], ["Ga", 0.3337, 0.0004, 0.0468], ["Ga", 0.1685, 0.1664, 0.0497], ["Ga", 0.3372, 0.5029, 0.0489], ["Ga", 0.4999, 0.8323, 0.0473], ["Ga", 0.5007, 0.3324, 0.0475], ["Ga", 0.6678, 0.6686, 0.0478], ["Ga", 0.8294, 0.9987, 0.0487], ["Ga", 0.6667, 0.1662, 0.0474], ["Ga", 0.8304, 0.4988, 0.0473], ["Ga", 0.0013, 0.8296, 0.0488], ["Ga", 0.998, 0.3351, 0.0489], ["N", 0.0, 0.5, 0.0599], ["N", 0.1667, 0.8333, 0.0599], ["N", 0.0, 0.0, 0.0599], ["N", 0.1667, 0.3333, 0.0599], ["N", 0.3333, 0.6667, 0.0599], ["N", 0.3333, 0.1667, 0.0599], ["N", 0.5, 0.5, 0.0599], ["N", 0.6667, 0.8333, 0.0599], ["N", 0.5, 0.0, 0.0599], ["N", 0.6667, 0.3333, 0.0599], ["N", 0.8333, 0.6667, 0.0599], ["N", 0.8333, 0.1667, 0.0599], ["Ga", 0.0, 0.5, 0.0961], ["Ga", 0.1667, 0.8333, 0.0961], ["Ga", 0.0, 0.0, 0.0961], ["Ga", 0.1667, 0.3333, 0.0961], ["Ga", 0.3333, 0.6667, 0.0961], ["Ga", 0.3333, 0.1667, 0.0961], ["Ga", 0.5, 0.5, 0.0961], ["Ga", 0.6667, 0.8333, 0.0961], ["Ga", 0.5, 0.0, 0.0961], ["Ga", 0.6667, 0.3333, 0.0961], ["Ga", 0.8333, 0.6667, 0.0961], ["Ga", 0.8333, 0.1667, 0.0961], ["N", 0.1667, 0.6667, 0.108], ["N", 0.3333, 1.0, 0.108], ["N", 0.1667, 0.1667, 0.108], ["N", 0.3333, 0.5, 0.108], ["N", 0.5, 0.8333, 0.108], ["N", 0.5, 0.3333, 0.108], ["N", 0.6667, 0.6667, 0.108], ["N", 0.8333, 1.0, 0.108], ["N", 0.6667, 0.1667, 0.108], ["N", 0.8333, 0.5, 0.108], ["N", 0.0, 0.8333, 0.108], ["N", 1.0, 0.3333, 0.108], ["Ga", 0.1667, 0.6667, 0.1442], ["Ga", 0.3333, 1.0, 0.1442], ["Ga", 0.1667, 0.1667, 0.1442], ["Ga", 0.3333, 0.5, 0.1442], ["Ga", 0.5, 0.8333, 0.1442], ["Ga", 0.5, 0.3333, 0.1442], ["Ga", 0.6667, 0.6667, 0.1442], ["Ga", 0.8333, 1.0, 0.1442], ["Ga", 0.6667, 0.1667, 0.1442], ["Ga", 0.8333, 0.5, 0.1442], ["Ga", 0.0, 0.8333, 0.1442], ["Ga", 1.0, 0.3333, 0.1442], ["N", 0.0, 0.5, 0.156], ["N", 0.1667, 0.8333, 0.156], ["N", 0.0, 0.0, 0.156], ["N", 0.1667, 0.3333, 0.156], ["N", 0.3333, 0.6667, 0.156], ["N", 0.3333, 0.1667, 0.156], ["N", 0.5, 0.5, 0.156], ["N", 0.6667, 0.8333, 0.156], ["N", 0.5, 0.0, 0.156], ["N", 0.6667, 0.3333, 0.156], ["N", 0.8333, 0.6667, 0.156], ["N", 0.8333, 0.1667, 0.156], ["Ga", 0.0, 0.5, 0.1922], ["Ga", 0.1667, 0.8333, 0.1922], ["Ga", 0.0, 0.0, 0.1922], ["Ga", 0.1667, 0.3333, 0.1922], ["Ga", 0.3333, 0.6667, 0.1922], ["Ga", 0.3333, 0.1667, 0.1922], ["Ga", 0.5, 0.5, 0.1922], ["Ga", 0.6667, 0.8333, 0.1922], ["Ga", 0.5, 0.0, 0.1922], ["Ga", 0.6667, 0.3333, 0.1922], ["Ga", 0.8333, 0.6667, 0.1922], ["Ga", 0.8333, 0.1667, 0.1922], ["N", 0.1667, 0.6667, 0.2041], ["N", 0.3333, 1.0, 0.2041], ["N", 0.1667, 0.1667, 0.2041], ["N", 0.3333, 0.5, 0.2041], ["N", 0.5, 0.8333, 0.2041], ["N", 0.5, 0.3333, 0.2041], ["N", 0.6667, 0.6667, 0.2041], ["N", 0.8333, 1.0, 0.2041], ["N", 0.6667, 0.1667, 0.2041], ["N", 0.8333, 0.5, 0.2041], ["N", 0.0, 0.8333, 0.2041], ["N", 1.0, 0.3333, 0.2041], ["H", 0.3333, 1.0, 0.223], ["H", 0.1667, 0.1667, 0.223], ["H", 0.3333, 0.5, 0.223], ["H", 0.5, 0.8333, 0.223], ["H", 0.6667, 0.6667, 0.223], ["H", 0.6667, 0.1667, 0.223], ["H", 0.8333, 0.5, 0.223], ["H", 0.0, 0.8333, 0.223], ["H", 1.0, 0.3333, 0.223], ["O", 0.6458, 0.1836, 0.6037], ["O", 0.391, 0.2688, 0.751], ["O", 0.4285, 0.0911, 0.6481], ["O", 0.9485, 0.5038, 0.9656], ["Ca", 0.5654, 0.4546, 0.7299], ["Ca", 0.1638, 0.6803, 0.8359], ["Ca", 0.6911, 0.6201, 0.8239], ["O", 0.3697, 0.7427, 0.7677], ["Ca", 0.8763, 0.6748, 0.6273], ["Ca", 0.7236, 0.7394, 0.5754], ["Ca", 0.1256, 0.8116, 0.7255], ["Sc", 0.3636, 0.1261, 0.7272], ["Ca", 0.9603, 0.2505, 0.6726], ["Ca", 0.852, 0.3274, 0.804], ["Ca", 0.3208, 0.8846, 0.6727], ["O", 0.7309, 0.4518, 0.8055], ["Sc", 0.553, 0.3934, 0.6261], ["Ca", 0.5887, 0.4967, 0.8952], ["O", 0.8329, 0.9543, 0.8617], ["Sc", 0.5713, 0.0278, 0.6307], ["Ca", 0.7076, 0.0869, 0.9487], ["O", 0.6181, 0.9001, 0.6042], ["O", 0.08, 0.4462, 0.6488], ["Ca", 0.4635, 0.154, 0.5756], ["Ca", 0.6365, 0.0105, 0.8254], ["Ca", 0.5774, 0.7233, 0.6348], ["Ca", 0.5831, 0.7765, 0.8607], ["O", 0.2219, 0.3509, 0.5553], ["O", 0.4935, 0.9601, 0.9663], ["O", 0.1841, 0.8727, 0.9623], ["Ca", 0.9869, 0.8694, 0.6765], ["Sc", 0.8239, 0.5951, 0.7783], ["O", 0.2202, 0.7149, 0.7016], ["Ca", 0.7383, 0.3867, 0.9346], ["O", 0.4653, 0.9514, 0.9141], ["O", 0.1097, 0.7915, 0.6498], ["Ca", 0.3428, 0.023, 0.8408], ["O", 0.312, 0.5946, 0.9663], ["O", 0.1721, 0.8434, 0.8629], ["O", 0.6685, 0.8405, 0.9624], ["Ca", 0.8681, 0.3425, 0.6236], ["Ca", 0.9958, 0.8831, 0.8538], ["Sc", 0.4143, 0.9333, 0.7792], ["O", 0.0755, 0.0878, 0.7827], ["Ca", 0.4935, 0.6423, 0.7822], ["Ca", 0.1013, 0.7321, 0.571], ["O", 0.6498, 0.578, 0.6071], ["Ca", 0.3967, 0.0693, 0.9471], ["O", 0.7154, 0.6893, 0.7796], ["Sc", 0.2142, 0.2012, 0.808], ["O", 0.6198, 0.7992, 0.8183], ["O", 0.3036, 0.8555, 0.5963], ["O", 0.7318, 0.4429, 0.7533], ["Ca", 0.1039, 0.4638, 0.9493], ["O", 0.0165, 0.9312, 0.6012], ["O", 0.0818, 0.3392, 0.862], ["O", 0.1433, 0.3094, 0.9289], ["O", 0.1115, 0.5886, 0.9157], ["Sc", 0.3909, 0.4439, 0.5791], ["Ca", 0.0255, 0.5826, 0.6764], ["Ca", 0.8445, 0.9227, 0.7983], ["Ca", 0.2407, 0.3511, 0.7595], ["O", 0.2624, 0.0962, 0.5529], ["Ca", 0.0691, 0.127, 0.9511], ["O", 0.5196, 0.6151, 0.9221], ["O", 0.9187, 0.1622, 0.5507], ["O", 0.9911, 0.5693, 0.602], ["O", 0.2989, 0.6809, 0.5542], ["O", 0.9142, 0.1765, 0.9683], ["O", 0.3142, 0.5378, 0.6019], ["O", 0.4277, 0.5358, 0.7429], ["O", 0.126, 0.1105, 0.8405], ["O", 0.6247, 0.2502, 0.9655], ["Ca", 0.7315, 0.0874, 0.575], ["O", 0.7508, 0.1432, 0.6508], ["O", 0.9311, 0.7917, 0.8158], ["Ca", 0.2079, 0.3499, 0.6313], ["O", 0.9377, 0.6836, 0.703], ["O", 0.6475, 0.856, 0.554], ["O", 0.0293, 0.6952, 0.764], ["O", 0.2727, 0.8422, 0.8062], ["O", 0.4396, 0.8223, 0.6466], ["Ca", 0.6734, 0.2815, 0.6749], ["Sc", 0.9672, 0.146, 0.8487], ["Ca", 0.3237, 0.1983, 0.6713], ["O", 0.777, 0.5989, 0.9214], ["Ca", 0.2185, 0.6613, 0.6253], ["O", 0.809, 0.814, 0.6482], ["O", 0.3385, 0.6796, 0.8587], ["O", 0.5591, 0.5097, 0.9677], ["Ca", 0.5397, 0.2761, 0.7836], ["O", 0.8636, 0.7346, 0.9674], ["Sc", 0.1543, 0.6212, 0.777], ["Ca", 0.309, 0.4752, 0.8461], ["O", 0.5503, 0.5605, 0.8579], ["O", 0.2913, 0.1965, 0.9652], ["Sc", 0.5874, 0.1289, 0.8945], ["Sc", 0.4471, 0.8252, 0.5759], ["Sc", 0.6877, 0.6706, 0.9465], ["O", 0.5028, 0.9951, 0.555], ["Ca", 0.2166, 0.9691, 0.6204], ["O", 0.1182, 0.4841, 0.7502], ["Ca", 0.9175, 0.4858, 0.7292], ["Ca", 0.004, 0.6945, 0.9412], ["Ca", 0.3675, 0.4222, 0.9446], ["O", 0.7789, 0.2234, 0.9126], ["O", 0.3419, 0.1294, 0.8055], ["O", 0.5019, 0.2602, 0.7028], ["Ca", 0.0207, 0.3608, 0.8992], ["O", 0.7406, 0.4369, 0.6426], ["O", 0.3166, 0.9705, 0.7521], ["O", 0.0589, 0.5168, 0.8063], ["O", 0.8808, 0.366, 0.6947], ["O", 0.5411, 0.5386, 0.5547], ["Ca", 0.0953, 0.428, 0.5765], ["O", 0.5417, 0.2712, 0.9078], ["O", 0.8736, 0.6949, 0.5543], ["Ca", 0.2741, 0.7682, 0.8905], ["O", 0.0932, 0.1412, 0.6573], ["O", 0.6471, 0.3025, 0.5532], ["O", 0.8642, 0.1426, 0.8185], ["Ca", 0.0864, 0.1223, 0.573], ["O", 0.0058, 0.2333, 0.6037], ["O", 0.5931, 0.0988, 0.791], ["O", 0.546, 0.0635, 0.859], ["O", 0.215, 0.0126, 0.7015], ["O", 0.3895, 0.2899, 0.5994], ["O", 0.3195, 0.4139, 0.8017], ["Ca", 0.7971, 0.4828, 0.5734], ["Ca", 0.4569, 0.7749, 0.942], ["Ca", 0.916, 0.0218, 0.6275], ["O", 0.9878, 0.508, 0.5526], ["Ca", 0.3204, 0.6414, 0.7287], ["Ca", 0.1275, 0.9108, 0.7877], ["O", 0.4279, 0.4053, 0.6497]]}, "structure_after_r2scan": {"lattice_angstrom": [[9.567, 5.524, 0.0], [-9.567, 5.524, 0.0], [0.0, 0.0, 54.04]], "sites_fractional": [["Ga", 0.9996, 0.5044, 0.5201], ["Ga", 0.1746, 0.8402, 0.5134], ["Ga", 0.0009, 0.0021, 0.5129], ["Ga", 0.1732, 0.3381, 0.521], ["Ga", 0.3366, 0.6659, 0.5211], ["Ga", 0.3221, 0.1564, 0.5207], ["Ga", 0.5024, 0.5023, 0.5209], ["Ga", 0.6681, 0.8384, 0.5204], ["Ga", 0.5041, 0.9968, 0.5208], ["Ga", 0.6553, 0.3222, 0.5193], ["Ga", 0.8309, 0.6653, 0.5207], ["Ga", 0.8439, 0.1764, 0.5203], ["N", 0.1699, 0.6701, 0.5076], ["N", 0.3421, 0.0036, 0.5065], ["N", 0.1661, 0.17, 0.5068], ["N", 0.3366, 0.5018, 0.5078], ["N", 0.4997, 0.8316, 0.5075], ["N", 0.4898, 0.3283, 0.5083], ["N", 0.6694, 0.6706, 0.508], ["N", 0.8354, 0.004, 0.5069], ["N", 0.6696, 0.1626, 0.5077], ["N", 0.8269, 0.4967, 0.5081], ["N", 0.0014, 0.8329, 0.5074], ["N", 0.0098, 0.3432, 0.5076], ["Ga", 0.1675, 0.6648, 0.4711], ["Ga", 0.3373, 0.0028, 0.4706], ["Ga", 0.1689, 0.17, 0.4706], ["Ga", 0.3341, 0.5003, 0.472], ["Ga", 0.4995, 0.833, 0.4718], ["Ga", 0.4986, 0.3335, 0.4721], ["Ga", 0.6663, 0.667, 0.472], ["Ga", 0.831, 0.0005, 0.4708], ["Ga", 0.667, 0.1658, 0.4718], ["Ga", 0.832, 0.4989, 0.4719], ["Ga", 0.9983, 0.8313, 0.4701], ["Ga", 0.0018, 0.3346, 0.4718], ["N", 0.0, 0.5, 0.4593], ["N", 0.1667, 0.8333, 0.4593], ["N", 0.0, 0.0, 0.4593], ["N", 0.1667, 0.3333, 0.4593], ["N", 0.3333, 0.6667, 0.4593], ["N", 0.3333, 0.1667, 0.4593], ["N", 0.5, 0.5, 0.4593], ["N", 0.6667, 0.8333, 0.4593], ["N", 0.5, 0.0, 0.4593], ["N", 0.6667, 0.3333, 0.4593], ["N", 0.8333, 0.6667, 0.4593], ["N", 0.8333, 0.1667, 0.4593], ["Ga", 0.0, 0.5, 0.4231], ["Ga", 0.1667, 0.8333, 0.4231], ["Ga", 0.0, 0.0, 0.4231], ["Ga", 0.1667, 0.3333, 0.4231], ["Ga", 0.3333, 0.6667, 0.4231], ["Ga", 0.3333, 0.1667, 0.4231], ["Ga", 0.5, 0.5, 0.4231], ["Ga", 0.6667, 0.8333, 0.4231], ["Ga", 0.5, 0.0, 0.4231], ["Ga", 0.6667, 0.3333, 0.4231], ["Ga", 0.8333, 0.6667, 0.4231], ["Ga", 0.8333, 0.1667, 0.4231], ["N", 0.1667, 0.6667, 0.4112], ["N", 0.3333, 1.0, 0.4112], ["N", 0.1667, 0.1667, 0.4112], ["N", 0.3333, 0.5, 0.4112], ["N", 0.5, 0.8333, 0.4112], ["N", 0.5, 0.3333, 0.4112], ["N", 0.6667, 0.6667, 0.4112], ["N", 0.8333, 1.0, 0.4112], ["N", 0.6667, 0.1667, 0.4112], ["N", 0.8333, 0.5, 0.4112], ["N", 0.0, 0.8333, 0.4112], ["N", 1.0, 0.3333, 0.4112], ["Ga", 0.1667, 0.6667, 0.375], ["Ga", 0.3333, 1.0, 0.375], ["Ga", 0.1667, 0.1667, 0.375], ["Ga", 0.3333, 0.5, 0.375], ["Ga", 0.5, 0.8333, 0.375], ["Ga", 0.5, 0.3333, 0.375], ["Ga", 0.6667, 0.6667, 0.375], ["Ga", 0.8333, 1.0, 0.375], ["Ga", 0.6667, 0.1667, 0.375], ["Ga", 0.8333, 0.5, 0.375], ["Ga", 0.0, 0.8333, 0.375], ["Ga", 1.0, 0.3333, 0.375], ["N", 0.0, 0.5, 0.3632], ["N", 0.1667, 0.8333, 0.3632], ["N", 0.0, 0.0, 0.3632], ["N", 0.1667, 0.3333, 0.3632], ["N", 0.3333, 0.6667, 0.3632], ["N", 0.3333, 0.1667, 0.3632], ["N", 0.5, 0.5, 0.3632], ["N", 0.6667, 0.8333, 0.3632], ["N", 0.5, 0.0, 0.3632], ["N", 0.6667, 0.3333, 0.3632], ["N", 0.8333, 0.6667, 0.3632], ["N", 0.8333, 0.1667, 0.3632], ["Ga", 0.0, 0.5, 0.327], ["Ga", 0.1667, 0.8333, 0.327], ["Ga", 0.0, 0.0, 0.327], ["Ga", 0.1667, 0.3333, 0.327], ["Ga", 0.3333, 0.6667, 0.327], ["Ga", 0.3333, 0.1667, 0.327], ["Ga", 0.5, 0.5, 0.327], ["Ga", 0.6667, 0.8333, 0.327], ["Ga", 0.5, 0.0, 0.327], ["Ga", 0.6667, 0.3333, 0.327], ["Ga", 0.8333, 0.6667, 0.327], ["Ga", 0.8333, 0.1667, 0.327], ["N", 0.1667, 0.6667, 0.3151], ["N", 0.3333, 1.0, 0.3151], ["N", 0.1667, 0.1667, 0.3151], ["N", 0.3333, 0.5, 0.3151], ["N", 0.5, 0.8333, 0.3151], ["N", 0.5, 0.3333, 0.3151], ["N", 0.6667, 0.6667, 0.3151], ["N", 0.8333, 1.0, 0.3151], ["N", 0.6667, 0.1667, 0.3151], ["N", 0.8333, 0.5, 0.3151], ["N", 0.0, 0.8333, 0.3151], ["N", 1.0, 0.3333, 0.3151], ["H", 0.3333, 1.0, 0.2962], ["H", 0.1667, 0.1667, 0.2962], ["H", 0.3333, 0.5, 0.2962], ["H", 0.5, 0.8333, 0.2962], ["H", 0.6667, 0.6667, 0.2962], ["H", 0.6667, 0.1667, 0.2962], ["H", 0.8333, 0.5, 0.2962], ["H", 0.0, 0.8333, 0.2962], ["H", 1.0, 0.3333, 0.2962], ["Ga", 0.9871, 0.5065, 0.9988], ["Ga", 0.173, 0.8414, 0.9959], ["Ga", 0.9934, 0.9901, 0.0075], ["Ga", 0.1665, 0.3364, 0.0071], ["Ga", 0.3293, 0.6576, 0.9987], ["Ga", 0.3283, 0.1729, 0.9979], ["Ga", 0.5119, 0.5006, 0.0001], ["Ga", 0.6627, 0.8315, 0.9971], ["Ga", 0.5002, 0.9951, 0.9993], ["Ga", 0.6582, 0.3194, 0.9973], ["Ga", 0.8331, 0.6714, 0.999], ["Ga", 0.8454, 0.1697, 0.9998], ["N", 0.165, 0.6687, 0.0099], ["N", 0.3357, 0.0073, 0.0103], ["N", 0.1594, 0.1641, 0.0127], ["N", 0.3395, 0.4968, 0.0124], ["N", 0.4954, 0.825, 0.0114], ["N", 0.4976, 0.3282, 0.0116], ["N", 0.6689, 0.6728, 0.0121], ["N", 0.8288, 0.9954, 0.0122], ["N", 0.6729, 0.1612, 0.0114], ["N", 0.8193, 0.4966, 0.0113], ["N", 0.0062, 0.831, 0.0127], ["N", 0.0022, 0.3437, 0.0121], ["Ga", 0.1667, 0.6677, 0.0466], ["Ga", 0.3335, 0.0006, 0.0467], ["Ga", 0.1681, 0.1663, 0.0495], ["Ga", 0.3372, 0.5028, 0.0487], ["Ga", 0.4998, 0.8323, 0.0472], ["Ga", 0.5005, 0.3325, 0.0474], ["Ga", 0.6675, 0.6684, 0.0476], ["Ga", 0.8294, 0.9987, 0.0485], ["Ga", 0.6666, 0.1661, 0.0473], ["Ga", 0.83, 0.4989, 0.0473], ["Ga", 0.0012, 0.8297, 0.0486], ["Ga", 0.9979, 0.3352, 0.0487], ["N", 0.0, 0.5, 0.0599], ["N", 0.1667, 0.8333, 0.0599], ["N", 0.0, 0.0, 0.0599], ["N", 0.1667, 0.3333, 0.0599], ["N", 0.3333, 0.6667, 0.0599], ["N", 0.3333, 0.1667, 0.0599], ["N", 0.5, 0.5, 0.0599], ["N", 0.6667, 0.8333, 0.0599], ["N", 0.5, 0.0, 0.0599], ["N", 0.6667, 0.3333, 0.0599], ["N", 0.8333, 0.6667, 0.0599], ["N", 0.8333, 0.1667, 0.0599], ["Ga", 0.0, 0.5, 0.0961], ["Ga", 0.1667, 0.8333, 0.0961], ["Ga", 0.0, 0.0, 0.0961], ["Ga", 0.1667, 0.3333, 0.0961], ["Ga", 0.3333, 0.6667, 0.0961], ["Ga", 0.3333, 0.1667, 0.0961], ["Ga", 0.5, 0.5, 0.0961], ["Ga", 0.6667, 0.8333, 0.0961], ["Ga", 0.5, 0.0, 0.0961], ["Ga", 0.6667, 0.3333, 0.0961], ["Ga", 0.8333, 0.6667, 0.0961], ["Ga", 0.8333, 0.1667, 0.0961], ["N", 0.1667, 0.6667, 0.108], ["N", 0.3333, 1.0, 0.108], ["N", 0.1667, 0.1667, 0.108], ["N", 0.3333, 0.5, 0.108], ["N", 0.5, 0.8333, 0.108], ["N", 0.5, 0.3333, 0.108], ["N", 0.6667, 0.6667, 0.108], ["N", 0.8333, 1.0, 0.108], ["N", 0.6667, 0.1667, 0.108], ["N", 0.8333, 0.5, 0.108], ["N", 0.0, 0.8333, 0.108], ["N", 1.0, 0.3333, 0.108], ["Ga", 0.1667, 0.6667, 0.1442], ["Ga", 0.3333, 1.0, 0.1442], ["Ga", 0.1667, 0.1667, 0.1442], ["Ga", 0.3333, 0.5, 0.1442], ["Ga", 0.5, 0.8333, 0.1442], ["Ga", 0.5, 0.3333, 0.1442], ["Ga", 0.6667, 0.6667, 0.1442], ["Ga", 0.8333, 1.0, 0.1442], ["Ga", 0.6667, 0.1667, 0.1442], ["Ga", 0.8333, 0.5, 0.1442], ["Ga", 0.0, 0.8333, 0.1442], ["Ga", 1.0, 0.3333, 0.1442], ["N", 0.0, 0.5, 0.156], ["N", 0.1667, 0.8333, 0.156], ["N", 0.0, 0.0, 0.156], ["N", 0.1667, 0.3333, 0.156], ["N", 0.3333, 0.6667, 0.156], ["N", 0.3333, 0.1667, 0.156], ["N", 0.5, 0.5, 0.156], ["N", 0.6667, 0.8333, 0.156], ["N", 0.5, 0.0, 0.156], ["N", 0.6667, 0.3333, 0.156], ["N", 0.8333, 0.6667, 0.156], ["N", 0.8333, 0.1667, 0.156], ["Ga", 0.0, 0.5, 0.1922], ["Ga", 0.1667, 0.8333, 0.1922], ["Ga", 0.0, 0.0, 0.1922], ["Ga", 0.1667, 0.3333, 0.1922], ["Ga", 0.3333, 0.6667, 0.1922], ["Ga", 0.3333, 0.1667, 0.1922], ["Ga", 0.5, 0.5, 0.1922], ["Ga", 0.6667, 0.8333, 0.1922], ["Ga", 0.5, 0.0, 0.1922], ["Ga", 0.6667, 0.3333, 0.1922], ["Ga", 0.8333, 0.6667, 0.1922], ["Ga", 0.8333, 0.1667, 0.1922], ["N", 0.1667, 0.6667, 0.2041], ["N", 0.3333, 1.0, 0.2041], ["N", 0.1667, 0.1667, 0.2041], ["N", 0.3333, 0.5, 0.2041], ["N", 0.5, 0.8333, 0.2041], ["N", 0.5, 0.3333, 0.2041], ["N", 0.6667, 0.6667, 0.2041], ["N", 0.8333, 1.0, 0.2041], ["N", 0.6667, 0.1667, 0.2041], ["N", 0.8333, 0.5, 0.2041], ["N", 0.0, 0.8333, 0.2041], ["N", 1.0, 0.3333, 0.2041], ["H", 0.3333, 1.0, 0.223], ["H", 0.1667, 0.1667, 0.223], ["H", 0.3333, 0.5, 0.223], ["H", 0.5, 0.8333, 0.223], ["H", 0.6667, 0.6667, 0.223], ["H", 0.6667, 0.1667, 0.223], ["H", 0.8333, 0.5, 0.223], ["H", 0.0, 0.8333, 0.223], ["H", 1.0, 0.3333, 0.223], ["O", 0.6054, 0.1483, 0.6037], ["O", 0.3458, 0.2443, 0.7515], ["O", 0.3914, 0.0643, 0.6492], ["O", 0.9457, 0.5046, 0.9658], ["Ca", 0.5179, 0.4265, 0.7301], ["Ca", 0.1391, 0.6699, 0.838], ["Ca", 0.6682, 0.6106, 0.8246], ["O", 0.3352, 0.724, 0.7694], ["Ca", 0.8239, 0.6281, 0.6295], ["Ca", 0.6872, 0.7133, 0.5751], ["Ca", 0.089, 0.7831, 0.7267], ["Sc", 0.3187, 0.0999, 0.728], ["Ca", 0.9117, 0.2147, 0.6727], ["Ca", 0.8257, 0.3199, 0.8079], ["Ca", 0.288, 0.8557, 0.6741], ["O", 0.699, 0.4368, 0.8056], ["Sc", 0.4984, 0.3627, 0.6256], ["Ca", 0.5794, 0.4975, 0.8953], ["O", 0.8116, 0.9474, 0.8657], ["Sc", 0.5315, 0.0008, 0.6314], ["Ca", 0.7014, 0.0928, 0.9483], ["O", 0.5775, 0.8646, 0.6038], ["O", 0.0309, 0.4122, 0.6488], ["Ca", 0.4449, 0.1384, 0.5746], ["Ca", 0.6015, 0.9999, 0.8266], ["Ca", 0.5386, 0.6991, 0.6343], ["Ca", 0.5643, 0.7681, 0.8623], ["O", 0.2027, 0.3327, 0.555], ["O", 0.4895, 0.9606, 0.9664], ["O", 0.179, 0.8714, 0.9625], ["Ca", 0.9508, 0.8379, 0.6774], ["Sc", 0.7834, 0.5748, 0.7775], ["O", 0.1899, 0.6901, 0.7029], ["Ca", 0.7274, 0.3897, 0.9349], ["O", 0.4553, 0.9563, 0.9146], ["O", 0.0741, 0.7575, 0.6515], ["Ca", 0.3125, 0.0168, 0.8422], ["O", 0.3104, 0.5953, 0.9663], ["O", 0.1493, 0.8364, 0.8645], ["O", 0.663, 0.8394, 0.9625], ["Ca", 0.8183, 0.3139, 0.6241], ["Ca", 0.9698, 0.8739, 0.8566], ["Sc", 0.3764, 0.9145, 0.7803], ["O", 0.0426, 0.0784, 0.785], ["Ca", 0.4622, 0.6271, 0.7839], ["Ca", 0.0529, 0.7435, 0.5759], ["O", 0.5825, 0.549, 0.6077], ["Ca", 0.3888, 0.0673, 0.9473], ["O", 0.6866, 0.6796, 0.7812], ["Sc", 0.1834, 0.1882, 0.81], ["O", 0.5925, 0.7911, 0.8201], ["O", 0.2651, 0.8293, 0.5966], ["O", 0.6873, 0.4231, 0.7529], ["Ca", 0.1035, 0.4692, 0.9491], ["O", 0.0109, 0.908, 0.6001], ["O", 0.0569, 0.332, 0.8627], ["O", 0.1381, 0.3123, 0.9286], ["O", 0.1023, 0.5904, 0.9161], ["Sc", 0.3676, 0.4435, 0.5796], ["Ca", 0.9979, 0.5539, 0.6782], ["Ca", 0.8127, 0.9135, 0.8005], ["Ca", 0.2038, 0.3322, 0.7619], ["O", 0.2422, 0.0675, 0.5504], ["Ca", 0.0628, 0.1277, 0.9501], ["O", 0.5141, 0.6177, 0.9222], ["O", 0.8881, 0.2022, 0.5527], ["O", 0.937, 0.5425, 0.6036], ["O", 0.3306, 0.6543, 0.5547], ["O", 0.9077, 0.1745, 0.9679], ["O", 0.2633, 0.5059, 0.603], ["O", 0.3935, 0.5165, 0.7453], ["O", 0.0986, 0.0995, 0.8427], ["O", 0.621, 0.2494, 0.9657], ["Ca", 0.7157, 0.061, 0.5765], ["O", 0.7046, 0.1183, 0.6519], ["O", 0.9015, 0.787, 0.8189], ["Ca", 0.1622, 0.3205, 0.6314], ["O", 0.9041, 0.6513, 0.7038], ["O", 0.681, 0.8719, 0.5533], ["O", 0.9905, 0.6769, 0.7657], ["O", 0.2319, 0.8212, 0.8067], ["O", 0.3994, 0.797, 0.6463], ["Ca", 0.6282, 0.2545, 0.6755], ["Sc", 0.9394, 0.1352, 0.851], ["Ca", 0.2794, 0.168, 0.6724], ["O", 0.7715, 0.6024, 0.9211], ["Ca", 0.1714, 0.627, 0.6249], ["O", 0.7748, 0.7837, 0.6476], ["O", 0.3197, 0.6751, 0.8601], ["O", 0.555, 0.5086, 0.9672], ["Ca", 0.5043, 0.2573, 0.7842], ["O", 0.8584, 0.7353, 0.9674], ["Sc", 0.1194, 0.6083, 0.7793], ["Ca", 0.2866, 0.4674, 0.8477], ["O", 0.5299, 0.5526, 0.8588], ["O", 0.284, 0.1958, 0.9655], ["Sc", 0.5709, 0.1325, 0.8949], ["Sc", 0.4146, 0.81, 0.5778], ["Sc", 0.6826, 0.6735, 0.9464], ["O", 0.4851, 0.9757, 0.5549], ["Ca", 0.1915, 0.939, 0.6238], ["O", 0.0822, 0.4694, 0.7522], ["Ca", 0.8742, 0.4545, 0.7301], ["Ca", 0.998, 0.6945, 0.9415], ["Ca", 0.3643, 0.4201, 0.9439], ["O", 0.7651, 0.2279, 0.9123], ["O", 0.3063, 0.1114, 0.8062], ["O", 0.4569, 0.2325, 0.7033], ["Ca", 0.0067, 0.3629, 0.8997], ["O", 0.6832, 0.4007, 0.6421], ["O", 0.2777, 0.947, 0.7528], ["O", 0.0307, 0.5047, 0.809], ["O", 0.84, 0.3356, 0.6954], ["O", 0.5209, 0.5225, 0.5545], ["Ca", 0.0551, 0.3908, 0.5749], ["O", 0.5256, 0.273, 0.9095], ["O", 0.847, 0.6818, 0.5546], ["Ca", 0.2615, 0.7711, 0.8914], ["O", 0.0512, 0.1059, 0.6577], ["O", 0.6221, 0.2892, 0.5521], ["O", 0.8305, 0.1288, 0.8214], ["Ca", 0.1088, 0.1181, 0.5769], ["O", 0.9726, 0.1927, 0.6036], ["O", 0.5547, 0.0797, 0.7918], ["O", 0.5199, 0.0675, 0.8597], ["O", 0.1707, 0.9825, 0.7024], ["O", 0.3407, 0.2636, 0.5973], ["O", 0.2923, 0.3997, 0.8037], ["Ca", 0.7891, 0.4669, 0.5699], ["Ca", 0.4529, 0.7767, 0.9421], ["Ca", 0.8946, 0.9877, 0.6265], ["O", 0.0009, 0.5324, 0.5531], ["Ca", 0.2851, 0.6204, 0.7313], ["Ca", 0.089, 0.895, 0.7896], ["O", 0.3744, 0.3672, 0.6499]]}, "definitions": "The barrier for holes is the channel's valence edge less the insulator's, and that for electrons is the insulator's conduction edge less the channel's. By our own rule, the glass's valence edge passes over one filled level for every 20 anions, which in oxides usually puts it 0.2 to 0.7 eV under the highest, and with nitrogen can put it further. Its conduction edge passes over up to as many empty levels that are spread over fewer than ten atoms.", "run_times": ["r²SCAN and HSE06 on the channel's crystal (4 atoms): 11 s on 16 vCPUs (Intel Xeon).", "melt, quench and vibrations of the glass with PET-MAD, 6 runs (105 atoms): 1,685 to 2,593 s each on 4 vCPUs (AMD EPYC).", "r²SCAN relaxation of the glass in the DFT code, 6 runs (105 atoms): 153 to 380 s each on 16 vCPUs (AMD EPYC, Intel Xeon).", "levels of the glass in the DFT code, once with HSE06 and twice with dielectric-dependent PBE0, 6 runs (105 atoms): 327 to 569 s each on 16 vCPUs (AMD EPYC, Intel Xeon).", "melt and quench of the insulator on the channel with PET-MAD, 10 runs (303 atoms): 678 to 3,423 s each on 16 vCPUs (AMD EPYC, Intel Xeon).", "r²SCAN relaxation of the stack in the DFT code, 10 runs (393 atoms): 610 to 967 s each on 16 vCPUs (AMD EPYC, Intel Xeon)."]}